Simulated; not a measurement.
{"title": "First ligand exchange, on β-Si₃N₄(0001) with 6.0 OH and 6.0 NH per nm²: WF₆ binds at O–H and loses F as HF", "sort": "first ligand exchange", "process": "Steps of this sort occur in a precursor's half-cycle of atomic layer deposition. These molecules and this surface are one of many combinations that were calculated for comparison, and need not be a working process.", "equation": "O–H* + WF₆ → O–WF₅* + HF", "notation": "A star marks what is bound to the surface.", "surface": "β-Si₃N₄(0001) with 6.0 OH and 6.0 NH per nm²", "molecules": ["WF₆, tungsten hexafluoride", "HF, hydrogen fluoride"], "series": [{"series": "on several surfaces: WF₆ binds at X–H and loses F as HF", "what_changes": "the surface", "here": "β-Si₃N₄(0001) with 6.0 OH and 6.0 NH per nm²"}], "method": {"slab": "The slab was cut from the bulk crystal, with five atomic planes. Its lowest layers are held at the bulk's places, and their cut bonds are capped with H. Its top was annealed with the learned potential PET-MAD-S 1.6, and r²SCAN+rVV10 then chose among several forms. The cell has r²SCAN+rVV10's own lattice constants. The crystal's own narrow channels run straight through the slab, to its held back. Its lowest empty level lies at its back. For this record DFT relaxed all but the 60 held atoms of the slab's 150 (Si₄₅N₆₀H₃₆O₉), in a periodic cell of 13.16 by 13.16 Å at 120° (1.50 nm²) that is 25 Å high. Any DFT that went into making the slab beforehand, as for its lattice constants, was done in our DFT code, another plane-wave PAW code.", "dft": "Plane-wave PAW DFT in VASP 6.6.1, with a cutoff of 500 eV, the Γ point alone, Gaussian smearing of 0.01 eV and a dipole correction. Each gas is one molecule in a box, at the same cutoff. The PAW datasets are VASP's F_GW_new, H_GW, N_GW_new, O_GW_new, Si and W_sv_GW, whose projectors are applied in real space on slabs. Structures were converged on r²SCAN+rVV10's own forces, to 0.03 eV/Å unless a doubt says otherwise, by our optimiser, in which a learned potential only chooses the next point. Each energy is then a single point from a fresh start, with its total moment held at a whole number. Where a closed shell on a slab had orbitals that polarise easily, or a narrow gap, a start with opposed moments was tried too, and a triplet if that won, if the gap was narrow or, in r²SCAN+rVV10, if one atom had filled and empty levels close together. A molecule with a small gap was tried at other total moments. Other methods began from r²SCAN+rVV10's moments, and on a slab kept an open shell's total. The lowest state is given, and that search can miss a lower one. The values in HSE06-D3(BJ), rev-vdW-DF2 and RPBE are such single points on r²SCAN+rVV10's structures, and not those methods' own minima or saddles. RPBE has no dispersion term, so can put a state that dispersion binds, as it does a large adsorbed molecule, far too high. Short launches in RPBE start each run, seed its spins, and print the charges of r²SCAN+rVV10's orbitals, which they then hold still. Their energies and forces, of which VASP can warn, aren't used.", "search": "Paths were searched with the potential PET-MAD (PET-MAD-S 1.6, learned from r²SCAN without spin), with D3(BJ) added. From 4 choices of reacting atoms it relaxed 189 poses with the bonds half made, tried to climb from 32 of them to saddles, and drove the bonds from 20 other starts, and found 11 paths, repeats included. The choices were of these sorts: at an OH bonded to one Si, with that group's own hydrogen; at an OH bonded to one Si, with that group's own hydrogen, from a start that also touches an OH bonded to one Si. A second learned potential made 151 further searches for saddles and relaxed 200 poses of the adsorbed gas. The path that is given began as the second potential's proposal. 6 of the lowest paths were then tried in DFT. The record gives one that runs downhill from the gas if there is one, and otherwise the lowest, preferring those without side reactions. Each saddle has a negative curvature in DFT, and was followed down on both sides. A lower path, or another reaction altogether, may exist. Any barrier between the gas and the path's start wasn't searched for in DFT.", "clusters": "A value “on a cluster” is the slab's in HSE06-D3(BJ), plus the named method's less HSE06-D3(BJ)'s on H13F6N3O2Si4W, which is cut from each structure around the reacting atoms, with H on its 10 cut bonds. A gas is its own cluster. Those runs are PySCF's, all-electron and scalar-relativistic (X2C), with density fitting and no counterpoise correction. The functionals are in x2c-TZVPPall with added diffuse functions, and the VV10 and rVV10 terms are evaluated on densities that were converged without them. Whatever the cluster leaves out, such as most of a molecule's binding by dispersion, stays the hybrid's. In six other cases, ωB97M-V's values on a cluster lay a mean 0.07 eV (6%) from its values on the whole slab in our DFT code, mostly binding more, and 0.19 eV (25%) for one adsorption.", "zero_point_terms": "They are harmonic, from the vibrations of 13 atoms at and around the reacting bonds, with all the others held. Each is for r²SCAN+rVV10's own states, and needn't suit a method whose value is between others. DFT's are from central differences of 0.03 Å, which soften the turning of an X–H, so that a free H₂'s or HF's reads up to about 200i cm⁻¹. "}, "known_errors": ["This sort of step missed our check against measurements. Against 4 measured apparent activation energies, of silanes with silica's OH and of water with Al–CH₃, with zero-point terms added, r²SCAN+rVV10 was off by 0.27 eV on average (31% of their mean size), and too low in 2. On the same structures the error was 0.26 eV (30%) in HSE06-D3(BJ), 0.28 eV (33%) in rev-vdW-DF2, 0.48 eV (56%) in RPBE. Of 5 differences over 0.3 eV between those cases, r²SCAN+rVV10 had the right sign in 3, and was off by 0.45 eV (55%) on average. One reference was measured in supercritical CO₂, and one is our slope through two measured rates. No barrier of a metal precursor, or on a nitride, was checked. As a rough test of energies, one molecule's ligand exchanges in r²SCAN+rVV10 released this share of a whole cycle's measured heat, which includes the film's condensation: 72% for Al₂O₃. These checks, and any counts of repeated searches, are from calculations in our DFT code, another code. On our DFT code's structures for 81 cases, VASP's barriers and energies differed from that code's by a mean 0.016 eV in r²SCAN+rVV10 (1.4% of their mean size), by 0.009 eV or less in HSE06-D3(BJ) and RPBE (under 1%), and by 0.031 eV in rev-vdW-DF2 (3%). In the 38 quickest of 64 cases that were repeated whole, r²SCAN+rVV10's values differed by a median 0.013 eV (1%). But three of those searches ended with another path or site, and had values up to fourfold, or 1.5 eV, apart.", "In 97 random steps of this kind, searched with one potential, a second search with twice the tries found a path more than 0.1 eV lower, or one with no barrier, in 16, where barriers averaged 0.9 eV. Three slower ones hadn't ended, and neither search can find a mechanism that wasn't among its routes.", "In our DFT code, a finer k-mesh moved barriers and reaction energies by under 0.01 eV on average (under 1%), and by 0.17 eV at most.", "Energies are electronic ones, extrapolated to no smearing, with no zero-point, thermal or entropy terms and no spin–orbit coupling. They hold for this slab and coverage, and the slab's size wasn't varied for this case."], "doubts": ["Some of these results are doubtful; see the notes after them."], "reacting_bonds": {"site_and_mechanism": "at an OH bonded to one Si, with that group's own hydrogen, from a start that also touches an OH bonded to one Si (as the search began, since a pair that it drew together doesn't meet on the path)", "bonds_to_form": ["H144–F152", "W151–O141"], "bonds_to_break": ["O141–H144"], "pairs_that_the_search_drew_together": ["W151–O135"], "bonds_free_to_break_or_stay": ["W151–F152"]}, "outcome": "One saddle was found on the path.", "values": [{"quantity": "barrier", "definition": "The energy of the saddle less that of the adsorbed complex. The path itself starts 0.28 eV above the latter, and no barrier between those two was calculated.", "eV": null}, {"quantity": "saddle's energy from the gas", "definition": "The energy of the saddle less that of the reactants apart. It's negative where the saddle lies below the gas's level.", "eV": null}, {"quantity": "reverse barrier", "definition": "The energy of the saddle less that of the path's end.", "eV": null}, {"quantity": "largest rise", "definition": "Each method's own largest rise from one state to a later one, between the reactants and the products, among the states that it calculated. In r²SCAN+rVV10 it's from the adsorbed complex to the saddle.", "eV": null}, {"quantity": "adsorption energy", "definition": "The energy of the adsorbed complex less that of the reactants apart. It's negative where the gas binds. The value includes a change of the surface's own, in which O135–H138 parted. Places near the reacting sites were searched, and DFT also began from the lowest pose of a separate search over the whole face.", "eV": {"r²SCAN+rVV10": -0.69, "HSE06-D3(BJ)": -0.57, "rev-vdW-DF2": -0.39, "RPBE": 0.74, "ωB97M-V on a cluster": -0.64}, "agreement": "The slab's 3 methods with dispersion agree on the sign, and span 0.30 eV, or 43% of r²SCAN+rVV10's value. RPBE, without dispersion, has the opposite sign to r²SCAN+rVV10.", "zero_point_term_to_add_eV": {"r²SCAN+rVV10": 0.06}}, {"quantity": "reaction energy", "definition": "The energy of the products apart less that of the reactants apart. It's negative where the step releases energy. The surface after was relaxed from this path's end, and may not be in its lowest form.", "eV": {"r²SCAN+rVV10": -0.08, "HSE06-D3(BJ)": -0.27, "rev-vdW-DF2": -0.03, "RPBE": 0.4, "ωB97M-V on a cluster": -0.2}, "agreement": "The slab's 3 methods with dispersion agree on the sign, and span 0.24 eV. RPBE, without dispersion, has the opposite sign to r²SCAN+rVV10.", "zero_point_term_to_add_eV": {"r²SCAN+rVV10": -0.09}}, {"quantity": "reaction energy to the lowest product found", "definition": "The same equation's energy, to the lowest product of a separate search over sites and conformers, which a learned potential proposed and DFT relaxed. No path to that product was calculated. This case's series take this value. Its route or site, before it relaxed: at an OH bonded to one Si, with that group's own hydrogen, from a start that also touches an OH bonded to one Si. In it O135 is bonded to H138 and Si87; O141 is bonded to Si90 and W151; W151 is bonded to O141, F156, F157, F152, F154 and F155.", "eV": {"r²SCAN+rVV10": -0.14, "HSE06-D3(BJ)": -0.34, "rev-vdW-DF2": -0.09, "RPBE": 0.31}, "agreement": "The slab's 3 methods with dispersion agree on the sign, and span 0.25 eV, or 179% of r²SCAN+rVV10's value. RPBE, without dispersion, has the opposite sign to r²SCAN+rVV10."}, {"quantity": "reaction energy before anything leaves", "definition": "The energy of the path's end less that of the reactants apart.", "eV": {"r²SCAN+rVV10": -0.36, "HSE06-D3(BJ)": -0.34, "rev-vdW-DF2": -0.15, "RPBE": 0.86, "ωB97M-V on a cluster": -0.32}, "agreement": "The slab's 3 methods with dispersion agree on the sign, and span 0.21 eV, or 58% of r²SCAN+rVV10's value. RPBE, without dispersion, has the opposite sign to r²SCAN+rVV10.", "zero_point_term_to_add_eV": {"r²SCAN+rVV10": 0.0}}, {"quantity": "desorption energy of what leaves", "definition": "The energy of the products apart less that of the path's end. It includes the surface's relaxation afterwards, and no barrier to it was searched for.", "eV": {"r²SCAN+rVV10": 0.28, "HSE06-D3(BJ)": 0.07, "rev-vdW-DF2": 0.12, "RPBE": -0.47, "ωB97M-V on a cluster": 0.12}, "agreement": "The slab's 3 methods with dispersion agree on the sign, and span 0.21 eV, or 75% of r²SCAN+rVV10's value. RPBE, without dispersion, has the opposite sign to r²SCAN+rVV10.", "zero_point_term_to_add_eV": {"r²SCAN+rVV10": -0.09}}], "notes": ["No rate is given, since the barrier or the vibrations that were calculated don't support one.", "HSE06-D3(BJ)'s exact exchange is on VASP's coarser grid (PRECFOCK = Fast). "], "states": {"about": "All of these are r²SCAN+rVV10's, unless a key names another method. An atom's number is its place in the cell, and a bonded neighbour is any atom within about 1.3 times the sum of the covalent radii, which at a saddle can be a mere contact. Energies count from the surface before the step, with any arriving gas far away. An imaginary wavenumber is from DFT's curvature along a direction that the optimiser's model gave, so its size is roughly a lower limit. Stiff vibrations are the harmonic ones above 1300 cm⁻¹, of the atoms around the reacting bonds alone. A slab's gap and edges are those of the whole thin slab at its k-points, surface states and underside included, so they aren't the material's own. Where a molecule has no bound empty level, its LUMO is a state of its box. The dipole is the whole cell's, and is positive where its positive end is on top. Bader's charges are from VASP's smooth valence density, in basins that critic2 found, and in tests lay up to 0.23 e from those of our DFT code (about 6% of Si's, and 10% of H's). ", "in_order": [{"state": "the surface before the step", "is": "a minimum", "lengths_Å": {"O141–H144": 0.97}, "stiff_vibrations_per_cm": [3605, 3608], "bonded_neighbours_Å": {"O135": "H138 0.97, Si87 1.63", "O141": "H144 0.97, Si90 1.63", "H144": "O141 0.97"}, "bader_charges_e": {"O135": -1.49, "O141": -1.49, "H144": 0.67}, "gap_eV": {"r²SCAN+rVV10": 4.63, "HSE06-D3(BJ)": 5.02}, "band_edges_from_the_vacuum_eV": {"r²SCAN+rVV10": {"highest_filled": -6.62, "lowest_empty": -1.99}, "HSE06-D3(BJ)": {"highest_filled": -7.26, "lowest_empty": -2.24}}, "dipole_e_Å": -1.22}, {"state": "the arriving gas", "is": "a molecule of WF₆", "lengths_Å": {"W151–F152": 1.84}, "bonded_neighbours_Å": {"W151": "F152 1.84, F153 1.84, F156 1.84, F155 1.84, F154 1.84, F157 1.84", "F152": "W151 1.84"}, "bader_charges_e": {"W151": 3.44, "F152": -0.57}, "homo_lumo_gap_eV": {"r²SCAN+rVV10": 5.91, "HSE06-D3(BJ)": 7.31}}, {"state": "the adsorbed complex", "is": "a minimum off the path, the lowest that was found with the gas whole, which may lie at another site", "energy_eV": -0.69, "lengths_Å": {"W151–F152": 2.03, "W151–O135": 1.96, "W151–Si87": 3.32}, "stiff_vibrations_per_cm": [3083, 3751], "bonded_neighbours_Å": {"Si87": "O135 1.63, N98 1.69, N96 1.71, N81 1.74", "O135": "Si87 1.63, W151 1.96", "W151": "F157 1.85, F155 1.86, F154 1.88, F156 1.89, F153 1.89, F152 2.03, O135 1.96", "F152": "W151 2.03"}, "bader_charges_e": {"Si87": 3.14, "O135": -1.4, "W151": 3.39, "F152": -0.72, "sum over the atoms from the gas": -0.32}, "gap_eV": {"r²SCAN+rVV10": 2.29, "HSE06-D3(BJ)": 3.23}, "dipole_e_Å": -1.61, "other_bonds_since_the_reactants": "N105–H138 formed, and O135–H138 parted"}, {"state": "the path's start", "is": "a minimum", "energy_eV": -0.42, "lengths_Å": {"H144–F152": 2.42, "W151–O141": 2.19, "O141–H144": 1.04, "W151–O135": 4.72, "W151–F152": 1.93}}, {"state": "the saddle", "is": "a saddle", "lengths_Å": {"H144–F152": 1.1, "W151–O141": 2.01, "O141–H144": 1.28, "W151–O135": 4.47, "W151–F152": 2.29}, "angles_deg": {"O141–H144–F152": 139, "W151–F152–H144": 75, "H144–O141–W151": 84, "F152–W151–O141": 62}, "imaginary_wavenumber_per_cm": 429, "stiff_vibrations_per_cm": [1804, 3592], "bonded_neighbours_Å": {"O135": "H138 0.97, Si87 1.63", "O141": "Si90 1.68, W151 2.01", "H144": "F152 1.10", "W151": "F153 1.84, F156 1.84, F157 1.85, F154 1.85, F155 1.86, F152 2.29, O141 2.01", "F152": "H144 1.10, W151 2.29"}, "bader_charges_e": {"O135": -1.49, "O141": -1.38, "H144": 0.7, "W151": 3.37, "F152": -0.74}, "gap_eV": {"r²SCAN+rVV10": 1.08, "HSE06-D3(BJ)": 1.97}, "dipole_e_Å": -1.19}, {"state": "the path's end", "is": "a minimum", "energy_eV": -0.36, "lengths_Å": {"H144–F152": 0.98, "W151–O141": 1.85, "O141–H144": 2.26, "W151–O135": 4.65, "W151–F152": 3.24}, "stiff_vibrations_per_cm": [2789, 3634], "bonded_neighbours_Å": {"O135": "H138 0.97, Si87 1.63", "O141": "Si90 1.68, W151 1.85", "H144": "F152 0.98", "W151": "F156 1.84, F154 1.84, F153 1.85, F157 1.85, F155 1.88, O141 1.85", "F152": "H144 0.98"}, "bader_charges_e": {"O135": -1.49, "O141": -1.3, "H144": 0.72, "W151": 3.38, "F152": -0.8}, "gap_eV": {"r²SCAN+rVV10": 1.54, "HSE06-D3(BJ)": 2.44}, "dipole_e_Å": -1.33}, {"state": "the surface after the step", "is": "a minimum", "lengths_Å": {"W151–O141": 1.84, "W151–O135": 4.78}, "stiff_vibrations_per_cm": [3605], "bonded_neighbours_Å": {"O135": "H138 0.97, Si87 1.63", "O141": "Si90 1.67, W151 1.84", "W151": "O141 1.84, F154 1.84, F153 1.85, F156 1.85, F157 1.85, F155 1.87"}, "bader_charges_e": {"O135": -1.49, "O141": -1.3, "W151": 3.38}, "gap_eV": {"r²SCAN+rVV10": 1.51, "HSE06-D3(BJ)": 2.39}, "band_edges_from_the_vacuum_eV": {"r²SCAN+rVV10": {"highest_filled": -6.77, "lowest_empty": -5.26}, "HSE06-D3(BJ)": {"highest_filled": -7.41, "lowest_empty": -5.01}}, "dipole_e_Å": -1.35}, {"state": "the leaving gas", "is": "a molecule of HF", "lengths_Å": {"H144–F152": 0.92}, "stiff_vibrations_per_cm": [4047], "bonded_neighbours_Å": {"H144": "F152 0.92", "F152": "H144 0.92"}, "bader_charges_e": {"H144": 0.75, "F152": -0.75}, "homo_lumo_gap_eV": {"r²SCAN+rVV10": 9.72, "HSE06-D3(BJ)": 10.73}}]}, "structures": {"about": "Positions in Å of the reacting groups and the atoms that hold them, with the vacuum along +z. The slab is periodic in its plane, so two bonded atoms may be printed a cell apart. The minima and saddles are r²SCAN+rVV10's.", "the path's start": "Si87 8.12 6.01 13.03; Si90 10.46 7.78 12.97; O135 8.61 5.18 14.34; H138 8.41 4.23 14.27; O141 11.11 8.70 14.21; H144 11.98 9.15 13.84; W151 11.37 8.44 16.36; F152 12.94 7.69 15.52; F153 10.45 7.93 17.88; F154 10.72 6.79 15.79; F155 9.78 9.37 16.15; F156 12.64 8.57 17.69; F157 12.08 10.12 15.96", "the saddle": "Si87 8.10 6.00 13.02; Si90 10.43 7.79 12.96; O135 8.62 5.18 14.33; H138 8.44 4.23 14.25; O141 11.01 8.63 14.29; H144 12.24 8.35 14.52; W151 10.84 8.53 16.29; F152 12.87 8.03 15.36; F153 9.65 8.19 17.65; F154 10.71 6.73 15.92; F155 9.34 9.52 15.81; F156 12.02 8.21 17.67; F157 11.67 10.18 16.28", "the path's end": "Si87 8.08 5.99 13.02; Si90 10.39 7.79 12.97; O135 8.62 5.20 14.34; H138 8.44 4.25 14.29; O141 10.75 8.64 14.37; H144 12.98 8.48 13.98; W151 10.60 8.98 16.18; F152 13.17 7.77 14.63; F153 10.40 9.42 17.96; F154 8.97 8.12 16.25; F155 9.68 10.57 15.77; F156 11.44 7.43 16.68; F157 12.18 9.94 16.16"}, "notes_on_the_results": {"doubts": ["By the adsorbed complex, O135–H138 parted too. The equation doesn't show that, and the energies include it.", "Another proposed path, which might be lower, came to nothing in DFT. It reacted in another way first."]}, "run_times": ["search for the step's paths with the learned potential PET-MAD and D3(BJ) (157 atoms): 8,835 s on 16 vCPUs (AMD EPYC).", "first guesses at the step's saddles with the learned potential PET-MAD and D3(BJ) (157 atoms): 836 s on 16 vCPUs (AMD EPYC).", "searches for saddles and their ends with a learned potential, and not DFT, 3 runs (157 atoms): 27 to 241 s each on one shared H100.", "relaxations with a learned potential, and not DFT, 2 runs (155 to 157 atoms): 37 to 40 s each on one shared H100.", "checks of the proposed structures with the learned potential PET-MAD and D3(BJ), 2 runs (157 atoms): 47 to 794 s each on 8 vCPUs (AMD EPYC, Intel Xeon).", "search for the lowest product with the learned potential PET-MAD and D3(BJ) (157 atoms): 847 s on 16 vCPUs (AMD EPYC).", "single points of a molecule or a capped cluster in HSE06-D3(BJ), ωB97M-V, r²SCAN+rVV10, in a triple-zeta basis, in PySCF, 3 runs (2 to 22 atoms): 8 to 234 s each on 8 vCPUs (AMD EPYC, Intel Xeon).", "single points of a molecule or a capped cluster in HSE06-D3(BJ), ωB97M-V, r²SCAN+rVV10, in a triple-zeta basis, in PySCF, 4 runs (27 to 29 atoms): 473 to 581 s each on 16 vCPUs (AMD EPYC)."]}